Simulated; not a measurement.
{"series": "Core levels of the products of the adsorption of HF on bixbyite In₂O₃(111)", "what_changes": "how the surface is ended", "about": "These values are gathered from the members' own records, and the series may have further members that aren't given here. A pair of members is compared in the methods that have both. The methods disagree on it if two put it in opposite orders, each by more than any stated margin, and it's otherwise too close to tell if one is within that margin. Signs are counted likewise. A percentage is null where the mean size is within the margin. Agreement between methods doesn't show that they're right.", "quantities": [{"quantity": "F 1s binding energy from the clean face's vacuum level, in eV", "methods_and_checks": ["Plane-wave PAW DFT in VASP 6.6.1, as the difference of total energies with and without a core hole, corrected on a surface for the hole's periodic images. Each functional takes the same structure, which r²SCAN+rVV10 in our DFT code relaxed, mostly from a learned potential's proposal. Each element's binding energies are tied to one measured line, so the functionals' agreement on their size shows little, and it's their changes between members that test them. The runs have a frozen core, and on our test molecules r²SCAN's 2p shifts of Al, Si, P and S were on average 6 to 7% larger than all-electron PySCF's, by up to 0.6 eV, and some metals' were off by as large a share or more. A small shift whose initial- and final-state parts nearly cancel can be off by a larger one. A member with unlike atoms of an element gives the sort that its note names. Unless the quantity names an element, that atom can be of another element from one member to the next, as the one that binds comes first. Outside metals each face has its own zero, its vacuum level, so a change of binding energy between faces includes that of their potentials, and spectra wouldn't show it as it stands. Members can differ in their site and coverage, and their own records have the known errors."], "members": [{"member": "bare bixbyite In₂O₃(111)", "note": "1s of F, bonded to 2 In of the surface; its sort is unchecked against measurements", "r²SCAN": 688.73, "HSE06": 688.62, "PBEsol": 688.69}, {"member": "hydroxylated bixbyite In₂O₃(111), with 3.4 bridging OH per nm²", "note": "1s of F, bonded to In of the surface; its sort is unchecked against measurements", "r²SCAN": 687.82, "HSE06": 687.71, "PBEsol": 687.86}], "agreement": {"margin": 0.1, "all methods": {"on_each_member's_sign": {"agree": 2, "disagree": 0}, "on_each_pair's_order": {"agree": 1, "disagree": 0}}, "HSE06 against r²SCAN": {"on_each_member's_sign": {"agree": 2, "disagree": 0}, "on_each_pair's_order": {"agree": 1, "disagree": 0}, "mean_difference": -0.11, "mean_absolute_difference_as_percent_of_the_mean_size": 0.0, "mean_absolute_difference_in_changes_between_members_as_percent_of_their_mean_size": 0.0}, "PBEsol against r²SCAN": {"on_each_member's_sign": {"agree": 2, "disagree": 0}, "on_each_pair's_order": {"agree": 1, "disagree": 0}, "mean_difference": 0.0, "mean_absolute_difference_as_percent_of_the_mean_size": 0.0, "mean_absolute_difference_in_changes_between_members_as_percent_of_their_mean_size": 8.8}}}, {"quantity": "shift from free HF's F bonded to H, in eV", "methods_and_checks": ["Plane-wave PAW DFT in VASP 6.6.1, as the difference of total energies with and without a core hole, corrected on a surface for the hole's periodic images. Each functional takes the same structure, which r²SCAN+rVV10 in our DFT code relaxed, mostly from a learned potential's proposal. Each element's binding energies are tied to one measured line, so the functionals' agreement on their size shows little, and it's their changes between members that test them. The runs have a frozen core, and on our test molecules r²SCAN's 2p shifts of Al, Si, P and S were on average 6 to 7% larger than all-electron PySCF's, by up to 0.6 eV, and some metals' were off by as large a share or more. A small shift whose initial- and final-state parts nearly cancel can be off by a larger one. A member with unlike atoms of an element gives the sort that its note names. Unless the quantity names an element, that atom can be of another element from one member to the next, as the one that binds comes first. Outside metals each face has its own zero, its vacuum level, so a change of binding energy between faces includes that of their potentials, and spectra wouldn't show it as it stands. Members can differ in their site and coverage, and their own records have the known errors."], "members": [{"member": "bare bixbyite In₂O₃(111)", "note": "1s of F, bonded to 2 In of the surface; counted from free HF's F bonded to H; its sort is unchecked against measurements", "r²SCAN": -5.58, "HSE06": -5.7, "PBEsol": -5.62}, {"member": "hydroxylated bixbyite In₂O₃(111), with 3.4 bridging OH per nm²", "note": "1s of F, bonded to In of the surface; counted from free HF's F bonded to H; its sort is unchecked against measurements", "r²SCAN": -6.49, "HSE06": -6.6, "PBEsol": -6.45}], "agreement": {"margin": 0.1, "all methods": {"on_each_member's_sign": {"agree": 2, "disagree": 0}, "on_each_pair's_order": {"agree": 1, "disagree": 0}}, "HSE06 against r²SCAN": {"on_each_member's_sign": {"agree": 2, "disagree": 0}, "on_each_pair's_order": {"agree": 1, "disagree": 0}, "mean_difference": -0.115, "mean_absolute_difference_as_percent_of_the_mean_size": 1.9, "mean_absolute_difference_in_changes_between_members_as_percent_of_their_mean_size": 1.1}, "PBEsol against r²SCAN": {"on_each_member's_sign": {"agree": 2, "disagree": 0}, "on_each_pair's_order": {"agree": 1, "disagree": 0}, "mean_difference": 0.0, "mean_absolute_difference_as_percent_of_the_mean_size": 0.7, "mean_absolute_difference_in_changes_between_members_as_percent_of_their_mean_size": 8.8}}}, {"quantity": "shift from the substrate's own line, of a surface atom that the species has changed, in eV", "methods_and_checks": ["Plane-wave PAW DFT in VASP 6.6.1, as the difference of total energies with and without a core hole, corrected on a surface for the hole's periodic images. Each functional takes the same structure, which r²SCAN+rVV10 in our DFT code relaxed, mostly from a learned potential's proposal. Each element's binding energies are tied to one measured line, so the functionals' agreement on their size shows little, and it's their changes between members that test them. The runs have a frozen core, and on our test molecules r²SCAN's 2p shifts of Al, Si, P and S were on average 6 to 7% larger than all-electron PySCF's, by up to 0.6 eV, and some metals' were off by as large a share or more. A small shift whose initial- and final-state parts nearly cancel can be off by a larger one. A member with unlike atoms of an element gives the sort that its note names. Unless the quantity names an element, that atom can be of another element from one member to the next, as the one that binds comes first. Outside metals each face has its own zero, its vacuum level, so a change of binding energy between faces includes that of their potentials, and spectra wouldn't show it as it stands. Members can differ in their site and coverage, and their own records have the known errors."], "members": [{"member": "bare bixbyite In₂O₃(111)", "note": "3d5/2 of surface In bonded to 5 O, and to F of the species; its sort is unchecked against measurements", "r²SCAN": 0.21, "HSE06": 0.22, "PBEsol": 0.21}, {"member": "hydroxylated bixbyite In₂O₃(111), with 3.4 bridging OH per nm²", "note": "3d5/2 of surface In bonded to 5 O, and to F of the species; its sort is unchecked against measurements", "r²SCAN": 0.44, "HSE06": 0.46, "PBEsol": 0.41}], "agreement": {"margin": 0.1, "all methods": {"on_each_member's_sign": {"agree": 2, "disagree": 0}, "on_each_pair's_order": {"agree": 1, "disagree": 0}}, "HSE06 against r²SCAN": {"on_each_member's_sign": {"agree": 2, "disagree": 0}, "on_each_pair's_order": {"agree": 1, "disagree": 0}, "mean_difference": 0.015, "mean_absolute_difference_as_percent_of_the_mean_size": 4.6, "mean_absolute_difference_in_changes_between_members_as_percent_of_their_mean_size": 4.3}, "PBEsol against r²SCAN": {"on_each_member's_sign": {"agree": 2, "disagree": 0}, "on_each_pair's_order": {"agree": 1, "disagree": 0}, "mean_difference": -0.015, "mean_absolute_difference_as_percent_of_the_mean_size": 4.6, "mean_absolute_difference_in_changes_between_members_as_percent_of_their_mean_size": 13.0}}}]}